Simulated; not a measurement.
{"formula": "Zr5NbRh4", "space_group": "P4/mmm", "property": "relaxed structure and formation energy", "method": {"name": "r²SCAN", "program": "dft", "known_error": "On alloys and other crystals with few anions or none in our tests, it missed measured formation enthalpies by 0.05 eV per atom and volumes by 1.5% on average. Its competing phases and elements may have used any of our builds. Put on one zero, their energies agreed within 0.13 meV per atom in nine of ten, but about one magnetic run in fifty ended in another state."}, "notes": ["A learned potential took the relaxation's first steps, and DFT finished it. No distortion of lower symmetry was looked for, except any that an order of spins or orbitals brings, so the crystal may be unstable against one.", "The hull is built from a list of measured and predicted phases of these elements, in the same method. Most of those were relaxed by a learned potential and then loosely by DFT, which in a few left the potential's cell as it was.", "In our tests the cohesive energies of 22 transition metals missed by 0.4 eV per atom on average, and a compound carries its elements' errors in proportion.", "The states at the Fermi level are averaged over about 0.1 eV.", "A label such as Zr1 counts that element's sites, in the structure's order.", "The formation energy is relative to ω-Zr (lower in r²SCAN than its usual form), bcc Nb and fcc Rh.", "Our list of phases has no other structure of this formula, so none was compared."], "values": {"formation_energy_eV_per_atom": -0.646, "energy_above_hull_meV_per_atom": 56, "cohesive_energy_eV_per_atom": 6.31, "band_gap_eV": 0.0, "states_at_fermi_level_per_eV_per_atom": 0.78, "unenhanced_sommerfeld_coefficient_mJ_per_K2_per_mol_of_atoms": 1.84, "density_g_per_cm3": 8.79, "volume_Å3_per_atom": 18.14, "magnetic_order": "none", "dimensions_of_bonding": 3, "is_polar": false, "nearest_neighbours_Å": {"Zr–Rh": 2.8, "Zr–Nb": 2.94}, "neighbours": {"Zr1": "8 Rh at 2.84 Å and 6 Zr (2 at 3.18 and 4 at 3.34 Å)", "Zr2": "8 Rh (4 at 2.80 and 4 at 2.85 Å) and 6 Zr (1 at 3.18, 1 at 3.22 and 4 at 3.34 Å)", "Zr3": "4 Rh at 2.91 Å, 4 Nb at 2.94 Å and 6 Zr (1 at 3.22, 4 at 3.34 and 1 at 3.50 Å)", "Nb": "8 Zr at 2.94 Å and 4 Nb at 3.34 Å", "Rh1": "8 Zr (4 at 2.84 and 4 at 2.85 Å) and 6 Rh (1 at 3.11, 1 at 3.18 and 4 at 3.34 Å)", "Rh2": "8 Zr (4 at 2.80 and 4 at 2.91 Å) and 5 Rh (1 at 3.11 and 4 at 3.34 Å)"}, "shortest_distances_of_other_pairs_Å": {"Nb–Rh": 3.45}, "lowest_mixture_of_other_formulas": [{"formula": "ZrRh", "space_group": "Pnma", "share_of_atoms": 0.625, "formation_energy_eV_per_atom": -0.871, "structure_is_from": "the Materials Project"}, {"formula": "Zr2Nb2Rh", "space_group": "I4/mmm", "share_of_atoms": 0.25, "formation_energy_eV_per_atom": -0.363, "structure_is_from": "Alexandria"}, {"formula": "Zr7Rh3", "space_group": "P6_3mc", "share_of_atoms": 0.125, "formation_energy_eV_per_atom": -0.532, "structure_is_from": "Alexandria"}], "energy_above_that_mixture_meV_per_atom": 56}, "structure": {"cell": {"a": 3.336, "c": 16.301}, "sites": [["Zr", "1a", 0, 0, 0], ["Zr", "2g", 0, 0, 0.1954], ["Zr", "2g", 0, 0, 0.3928], ["Nb", "1d", 0.5, 0.5, 0.5], ["Rh", "2h", 0.5, 0.5, 0.0974], ["Rh", "2h", 0.5, 0.5, 0.2884]], "relaxed_in": "r²SCAN", "before_relaxation": {"source": "a calculated one from the Alexandria database", "space_group": "P4/mmm", "cell": {"a": 3.354, "c": 16.384}, "sites": [["Zr", "1a", 0, 0, 0], ["Zr", "2g", 0, 0, 0.1961], ["Zr", "2g", 0, 0, 0.3938], ["Nb", "1d", 0.5, 0.5, 0.5], ["Rh", "2h", 0.5, 0.5, 0.0981], ["Rh", "2h", 0.5, 0.5, 0.2894]]}}, "notes_on_the_results": {"notes": ["No lower state came from starting with parallel or opposed spins."]}, "run_times": {"relaxation_and_ground_state": ["The learned potential PET-MAD, first guess at the structure, which DFT may not use (10 atoms): 12 s on 4 vCPUs (AMD EPYC).", "r²SCAN single point, 6 runs (10 atoms): from 13 s (256 k-points, light settings) to 27 s (256 k-points, spin-polarised, light settings) on 4 vCPUs (AMD EPYC), summing to 2.0 min.", "r²SCAN single point, 4 runs (20 atoms, 128 k-points, spin-polarised, light settings): 16 to 19 s each on 16 vCPUs (AMD EPYC), summing to 70 s.", "r²SCAN relaxation (10 atoms, 256 k-points, 5 steps): 10 s on 16 vCPUs (AMD EPYC).", "r²SCAN single point with band energies (10 atoms, 288 k-points, bands at 141 k-points): 11 s on 16 vCPUs (AMD EPYC).", "Together these used 33 vCPU-minutes."]}}